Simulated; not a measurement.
{"formula": "KOsF8", "space_group": "P4/nmm", "property": "Mössbauer parameters", "of": {"nucleus": "189Os"}, "method": {"name": "r²SCAN", "program": "dft", "known_error": "These runs use the DFT code's usual PAW data, as the ground state did."}, "notes": ["The parameters are for atoms at rest. Velocities are for the γ ray of 36.2 keV. The coupling is eQVzz, for the ground level's tabulated quadrupole moment Q of +860 mb (Stone, IAEA, INDC(NDS)-0833, 2021).", "The hyperfine field rests on the calculated magnetic order, leaves out its orbital and dipolar parts, which can be as large, and isn't given as a value. It has hardly been tested at this nucleus, and may be several times off.", "The isomer shift is against a source of ¹⁸⁹Ir, from the density at the nucleus by a straight line that is fitted to the measured shifts of 5 sites. So few sites, none of them in an alloy, make the known error itself unsure, and three of them are complex ions, which we calculated in salts of our own choice. We haven't compared this nucleus's calculated couplings with measured ones.", "Spin–orbit coupling is left out, which can move the gradients at and beside Os. In our tests it moved some heavy elements' by next to nothing, and Bi's in Bi₂Se₃ by over half.", "The gradients are those of the magnetic state, whose order, uneven filling of the orbitals or slight distortion can give a site a gradient or an asymmetry that the structure's symmetry forbids.", "The gradient at Os depends on how its open d shell is filled, which spin–orbit coupling, left out here, can change. In our tests on four salts of Fe with nearly degenerate d orbitals, the splittings were mostly 1.6 to 3 times too large.", "The remaining notes are on the crystal's structure and ground state.", "The magnetic orders were compared without spin–orbit coupling, which is strong on Os, and can change which is lowest.", "r²SCAN can choose the wrong magnetic order, or give one to a crystal that really has none."], "caution": "The crystal's structure or ground state is in some doubt; see the notes after the results.", "values": {"sites": {"Os": {"isomer_shift_mm_per_s": -1.22, "quadrupole_coupling_mm_per_s": -13.79, "Vzz_1e21_V_per_m2": -19.4, "asymmetry": 0, "Vzz_axis": "along c", "contact_hyperfine_field_T": null}}}, "structure": {"origin_choice": 2, "cell": {"a": 7.34, "c": 4.931}, "sites": [["K", "2a", 0.75, 0.25, 0], ["Os", "2c", 0.25, 0.25, 0.3884], ["F", "8i", 0.25, 0.0303, 0.5896], ["F", "8j", 0.0955, 0.0955, 0.1787]], "relaxed_in": "r²SCAN", "starting_structure": "a guess, made by putting other elements into another crystal's structure, and relaxing or resizing it with learned potentials"}, "ground_state": {"method": "r²SCAN", "program": "dft", "energy_above_hull_meV_per_atom": 0, "magnetic_order": "antiferromagnetic"}, "notes_on_the_results": {"notes": ["At Os the calculation gives a contact hyperfine field of size 28.8 T.", "By Löwdin's projections in the DFT code, Os's d orbitals hold 5.00 electrons, and dxy + dx²−y² − (dxz + dyz)/2 − dz² is −0.40, with z along the axis of Vzz. These counts move charge from anions to cations, so they compare only between sites with like neighbours, and to about 0.03 electron. A positive imbalance makes Vzz more positive, but uneven p orbitals, which aren't counted, often outweigh it.", "The remaining notes are on the crystal's structure and ground state.", "Without a U, the gap in r²SCAN of a compound with moments on an open d shell can be several times too narrow."]}, "run_times": {"this_property": ["r²SCAN single point with electric field gradients (40 atoms, 72 k-points, spin-polarised): 3.0 min on 4 vCPUs (Intel Xeon).", "r²SCAN single point (40 atoms, 72 k-points, spin-polarised): 40 s on 16 vCPUs (Intel Xeon).", "Together these used 23 vCPU-minutes."]}}